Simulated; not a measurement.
{"material": "amorphous Zr₀.₆Al₀.₄O₁.₁N₀.₄₇ on 4H-SiC", "family": "amorphous insulators on GaN and silicon carbide", "design": {"channel": "4H-SiC", "host": "Zr", "guest": "Al", "share": 0.4, "nitrogen": 0.3}, "what": "one periodic stack of amorphous Zr₀.₆Al₀.₄O₁.₁N₀.₄₇ and 4H-SiC(0001), with two interfaces", "formula": "Al16Zr24C120H24N22O51Si120", "method": "Quenched from the melt with the learned potential PET-MAD, and partly relaxed in r²SCAN with the channel's inner planes held. The barriers use this stack's line-up, HSE06 edges for the channel, and dielectric-dependent PBE0 edges for the vibrating glass. The channel is two mirrored halves, whose backs are capped with hydrogen and face each other across a gap.", "check_against_measurements": {"summary": "Barriers for holes were compared with 18 photoemission values from three groups, mostly of simple oxides on GaN. A change of insulator within one group's values was 0.63 eV off, against 1.03 eV for predicting no change, but among the metal oxides alone it was hardly better than predicting no change. Barriers for electrons failed the same check (1.6 eV off, no better than no change), and oxynitrides, the interface's own dipole and the other properties are unchecked.", "properties": {"barrier for holes": {"bar": "missed, with an error in a change of 0.63 eV, where 0.5 was allowed and predicting no change gives 1.03", "least_change_taken_as_resolved": "0.65 eV"}}, "failed": {"barrier for electrons": "an error in a change of 1.63 eV, against a bar of 0.50 and 1.60 for predicting no change"}}, "known_limit": "Against 12 measured cases on GaN and SiC, ten of this method's conduction edges were within about 0.8 eV, as often high as low. MgO's was about 3 eV too low, and that of an oxide of Al and Ti 1.5 eV too high. So a change in the barrier for electrons between insulators was no better than predicting none.", "caveats": ["By our own rule, a cell is partly crystallised if its cations' strongest Bragg peak is over half a perfect crystal's. Glassy ones have 0.15 to 0.4 of it, and some lie between.", "The hybrid's gaps of these glasses can miss those of real films by about 2 eV either way. Silica's is 9.9 eV against a measured 8.9 (Afanas'ev and Stesmans, 2000), and MgO's barriers on GaN are 2.3 eV for holes and 0.1 for electrons, against a measured 1.2 and 2.8 (Supardan and colleagues, 2019)."], "quench_ps": 13.8, "partly_crystallised": false, "strongest_bragg_peak_of_the_cations": 0.303, "barriers_ev": {"electrons": -0.237, "holes": 1.17}, "r2scan_gap_at_one_k_point_ev": 2.545, "largest_force_left_ev_angstrom": 0.057, "structure_from_learned_potential": {"lattice_angstrom": [[9.228, 5.328, 0.0], [-9.228, 5.328, 0.0], [0.0, 0.0, 43.419]], "sites_fractional": [["Si", 0.0005, 0.5047, 0.6335], ["Si", 0.1675, 0.8348, 0.6323], ["Si", 0.9967, 0.999, 0.6295], ["Si", 0.1651, 0.332, 0.63], ["Si", 0.3325, 0.6713, 0.6306], ["Si", 0.3394, 0.1693, 0.6294], ["Si", 0.5066, 0.5073, 0.6321], ["Si", 0.6662, 0.8366, 0.6328], ["Si", 0.5004, 0.0032, 0.6306], ["Si", 0.6685, 0.3368, 0.6315], ["Si", 0.8304, 0.6695, 0.6323], ["Si", 0.8347, 0.1667, 0.6328], ["C", 0.1657, 0.6681, 0.6169], ["C", 0.3333, 0.0003, 0.6162], ["C", 0.1671, 0.1663, 0.6166], ["C", 0.3331, 0.5014, 0.6177], ["C", 0.5003, 0.8353, 0.6168], ["C", 0.503, 0.3382, 0.6167], ["C", 0.6684, 0.6725, 0.6165], ["C", 0.8321, 0.0017, 0.6167], ["C", 0.6696, 0.1694, 0.6176], ["C", 0.8351, 0.5044, 0.6174], ["C", 0.9999, 0.8339, 0.6174], ["C", 0.9991, 0.3354, 0.618], ["Si", 0.1661, 0.6667, 0.5734], ["Si", 0.3331, 0.9995, 0.573], ["Si", 0.1666, 0.1665, 0.5729], ["Si", 0.3334, 0.5004, 0.5735], ["Si", 0.5002, 0.8334, 0.5733], ["Si", 0.501, 0.3347, 0.5733], ["Si", 0.6671, 0.6678, 0.5734], ["Si", 0.8325, 0.0, 0.5732], ["Si", 0.6676, 0.1673, 0.5736], ["Si", 0.8338, 0.5011, 0.5738], ["Si", 0.9997, 0.8328, 0.5735], ["Si", 0.9993, 0.3339, 0.5737], ["C", 0.1667, 0.5, 0.5588], ["C", 0.3333, 0.8333, 0.5588], ["C", 0.1667, 1.0, 0.5588], ["C", 0.3333, 0.3333, 0.5588], ["C", 0.5, 0.6667, 0.5588], ["C", 0.5, 0.1667, 0.5588], ["C", 0.6667, 0.5, 0.5588], ["C", 0.8333, 0.8333, 0.5588], ["C", 0.6667, 1.0, 0.5588], ["C", 0.8333, 0.3333, 0.5588], ["C", 0.0, 0.6667, 0.5588], ["C", 0.0, 0.1667, 0.5588], ["Si", 0.1667, 0.5, 0.5152], ["Si", 0.3333, 0.8333, 0.5152], ["Si", 0.1667, 1.0, 0.5152], ["Si", 0.3333, 0.3333, 0.5152], ["Si", 0.5, 0.6667, 0.5152], ["Si", 0.5, 0.1667, 0.5152], ["Si", 0.6667, 0.5, 0.5152], ["Si", 0.8333, 0.8333, 0.5152], ["Si", 0.6667, 1.0, 0.5152], ["Si", 0.8333, 0.3333, 0.5152], ["Si", 0.0, 0.6667, 0.5152], ["Si", 0.0, 0.1667, 0.5152], ["C", 0.1667, 0.6667, 0.5006], ["C", 0.3333, 0.0, 0.5006], ["C", 0.1667, 0.1667, 0.5006], ["C", 0.3333, 0.5, 0.5006], ["C", 0.5, 0.8333, 0.5006], ["C", 0.5, 0.3333, 0.5006], ["C", 0.6667, 0.6667, 0.5006], ["C", 0.8333, 0.0, 0.5006], ["C", 0.6667, 0.1667, 0.5006], ["C", 0.8333, 0.5, 0.5006], ["C", 0.0, 0.8333, 0.5006], ["C", 0.0, 0.3333, 0.5006], ["Si", 0.1667, 0.6667, 0.4572], ["Si", 0.3333, 0.0, 0.4572], ["Si", 0.1667, 0.1667, 0.4572], ["Si", 0.3333, 0.5, 0.4572], ["Si", 0.5, 0.8333, 0.4572], ["Si", 0.5, 0.3333, 0.4572], ["Si", 0.6667, 0.6667, 0.4572], ["Si", 0.8333, 0.0, 0.4572], ["Si", 0.6667, 0.1667, 0.4572], ["Si", 0.8333, 0.5, 0.4572], ["Si", 0.0, 0.8333, 0.4572], ["Si", 0.0, 0.3333, 0.4572], ["C", 1.0, 0.5, 0.4428], ["C", 0.1667, 0.8333, 0.4428], ["C", 0.0, 0.0, 0.4428], ["C", 0.1667, 0.3333, 0.4428], ["C", 0.3333, 0.6667, 0.4428], ["C", 0.3333, 0.1667, 0.4428], ["C", 0.5, 0.5, 0.4428], ["C", 0.6667, 0.8333, 0.4428], ["C", 0.5, 1.0, 0.4428], ["C", 0.6667, 0.3333, 0.4428], ["C", 0.8333, 0.6667, 0.4428], ["C", 0.8333, 0.1667, 0.4428], ["Si", 1.0, 0.5, 0.3992], ["Si", 0.1667, 0.8333, 0.3992], ["Si", 0.0, 0.0, 0.3992], ["Si", 0.1667, 0.3333, 0.3992], ["Si", 0.3333, 0.6667, 0.3992], ["Si", 0.3333, 0.1667, 0.3992], ["Si", 0.5, 0.5, 0.3992], ["Si", 0.6667, 0.8333, 0.3992], ["Si", 0.5, 1.0, 0.3992], ["Si", 0.6667, 0.3333, 0.3992], ["Si", 0.8333, 0.6667, 0.3992], ["Si", 0.8333, 0.1667, 0.3992], ["C", 0.1667, 0.6667, 0.3847], ["C", 0.3333, 0.0, 0.3847], ["C", 0.1667, 0.1667, 0.3847], ["C", 0.3333, 0.5, 0.3847], ["C", 0.5, 0.8333, 0.3847], ["C", 0.5, 0.3333, 0.3847], ["C", 0.6667, 0.6667, 0.3847], ["C", 0.8333, 0.0, 0.3847], ["C", 0.6667, 0.1667, 0.3847], ["C", 0.8333, 0.5, 0.3847], ["C", 0.0, 0.8333, 0.3847], ["C", 0.0, 0.3333, 0.3847], ["H", 0.1667, 0.6667, 0.36], ["H", 0.3333, 0.0, 0.36], ["H", 0.1667, 0.1667, 0.36], ["H", 0.3333, 0.5, 0.36], ["H", 0.5, 0.8333, 0.36], ["H", 0.5, 0.3333, 0.36], ["H", 0.6667, 0.6667, 0.36], ["H", 0.8333, 0.0, 0.36], ["H", 0.6667, 0.1667, 0.36], ["H", 0.8333, 0.5, 0.36], ["H", 0.0, 0.8333, 0.36], ["H", 0.0, 0.3333, 0.36], ["Si", 0.0034, 0.5035, 0.9992], ["Si", 0.1653, 0.8381, 0.998], ["Si", 0.995, 0.0023, 0.9988], ["Si", 0.1632, 0.3323, 0.9985], ["Si", 0.3355, 0.675, 0.9992], ["Si", 0.329, 0.1667, 0.0001], ["Si", 0.5014, 0.5013, 0.0017], ["Si", 0.6633, 0.8375, 0.0003], ["Si", 0.4998, 0.0045, 0.0005], ["Si", 0.6676, 0.3346, 0.0026], ["Si", 0.8337, 0.6695, 0.9998], ["Si", 0.8346, 0.1706, 0.9994], ["C", 0.1669, 0.6704, 0.0139], ["C", 0.3329, 0.0028, 0.0142], ["C", 0.1626, 0.167, 0.0142], ["C", 0.3324, 0.5018, 0.0131], ["C", 0.4995, 0.8378, 0.0152], ["C", 0.4987, 0.3335, 0.015], ["C", 0.6663, 0.6705, 0.0144], ["C", 0.8312, 0.0029, 0.0141], ["C", 0.6684, 0.1688, 0.0147], ["C", 0.8357, 0.5031, 0.0145], ["C", 0.9977, 0.8372, 0.0135], ["C", 0.9996, 0.3355, 0.0139], ["Si", 0.1667, 0.6674, 0.0574], ["Si", 0.3328, 1.0, 0.0577], ["Si", 0.1655, 0.1664, 0.0577], ["Si", 0.3327, 0.5002, 0.0575], ["Si", 0.4995, 0.8339, 0.0582], ["Si", 0.4994, 0.333, 0.0585], ["Si", 0.6668, 0.6677, 0.0581], ["Si", 0.8333, 0.0007, 0.0579], ["Si", 0.6673, 0.1667, 0.0583], ["Si", 0.8346, 0.501, 0.0581], ["Si", 0.9998, 0.8343, 0.0574], ["Si", 0.0, 0.3337, 0.0577], ["C", 0.1667, 0.5, 0.0724], ["C", 0.3333, 0.8333, 0.0724], ["C", 0.1667, 1.0, 0.0724], ["C", 0.3333, 0.3333, 0.0724], ["C", 0.5, 0.6667, 0.0724], ["C", 0.5, 0.1667, 0.0724], ["C", 0.6667, 0.5, 0.0724], ["C", 0.8333, 0.8333, 0.0724], ["C", 0.6667, 1.0, 0.0724], ["C", 0.8333, 0.3333, 0.0724], ["C", 0.0, 0.6667, 0.0724], ["C", 0.0, 0.1667, 0.0724], ["Si", 0.1667, 0.5, 0.116], ["Si", 0.3333, 0.8333, 0.116], ["Si", 0.1667, 1.0, 0.116], ["Si", 0.3333, 0.3333, 0.116], ["Si", 0.5, 0.6667, 0.116], ["Si", 0.5, 0.1667, 0.116], ["Si", 0.6667, 0.5, 0.116], ["Si", 0.8333, 0.8333, 0.116], ["Si", 0.6667, 1.0, 0.116], ["Si", 0.8333, 0.3333, 0.116], ["Si", 0.0, 0.6667, 0.116], ["Si", 0.0, 0.1667, 0.116], ["C", 0.1667, 0.6667, 0.1305], ["C", 0.3333, 0.0, 0.1305], ["C", 0.1667, 0.1667, 0.1305], ["C", 0.3333, 0.5, 0.1305], ["C", 0.5, 0.8333, 0.1305], ["C", 0.5, 0.3333, 0.1305], ["C", 0.6667, 0.6667, 0.1305], ["C", 0.8333, 0.0, 0.1305], ["C", 0.6667, 0.1667, 0.1305], ["C", 0.8333, 0.5, 0.1305], ["C", 0.0, 0.8333, 0.1305], ["C", 0.0, 0.3333, 0.1305], ["Si", 0.1667, 0.6667, 0.174], ["Si", 0.3333, 0.0, 0.174], ["Si", 0.1667, 0.1667, 0.174], ["Si", 0.3333, 0.5, 0.174], ["Si", 0.5, 0.8333, 0.174], ["Si", 0.5, 0.3333, 0.174], ["Si", 0.6667, 0.6667, 0.174], ["Si", 0.8333, 0.0, 0.174], ["Si", 0.6667, 0.1667, 0.174], ["Si", 0.8333, 0.5, 0.174], ["Si", 0.0, 0.8333, 0.174], ["Si", 0.0, 0.3333, 0.174], ["C", 1.0, 0.5, 0.1883], ["C", 0.1667, 0.8333, 0.1883], ["C", 0.0, 0.0, 0.1883], ["C", 0.1667, 0.3333, 0.1883], ["C", 0.3333, 0.6667, 0.1883], ["C", 0.3333, 0.1667, 0.1883], ["C", 0.5, 0.5, 0.1883], ["C", 0.6667, 0.8333, 0.1883], ["C", 0.5, 1.0, 0.1883], ["C", 0.6667, 0.3333, 0.1883], ["C", 0.8333, 0.6667, 0.1883], ["C", 0.8333, 0.1667, 0.1883], ["Si", 1.0, 0.5, 0.232], ["Si", 0.1667, 0.8333, 0.232], ["Si", 0.0, 0.0, 0.232], ["Si", 0.1667, 0.3333, 0.232], ["Si", 0.3333, 0.6667, 0.232], ["Si", 0.3333, 0.1667, 0.232], ["Si", 0.5, 0.5, 0.232], ["Si", 0.6667, 0.8333, 0.232], ["Si", 0.5, 1.0, 0.232], ["Si", 0.6667, 0.3333, 0.232], ["Si", 0.8333, 0.6667, 0.232], ["Si", 0.8333, 0.1667, 0.232], ["C", 0.1667, 0.6667, 0.2465], ["C", 0.3333, 0.0, 0.2465], ["C", 0.1667, 0.1667, 0.2465], ["C", 0.3333, 0.5, 0.2465], ["C", 0.5, 0.8333, 0.2465], ["C", 0.5, 0.3333, 0.2465], ["C", 0.6667, 0.6667, 0.2465], ["C", 0.8333, 0.0, 0.2465], ["C", 0.6667, 0.1667, 0.2465], ["C", 0.8333, 0.5, 0.2465], ["C", 0.0, 0.8333, 0.2465], ["C", 0.0, 0.3333, 0.2465], ["H", 0.1667, 0.6667, 0.2711], ["H", 0.3333, 0.0, 0.2711], ["H", 0.1667, 0.1667, 0.2711], ["H", 0.3333, 0.5, 0.2711], ["H", 0.5, 0.8333, 0.2711], ["H", 0.5, 0.3333, 0.2711], ["H", 0.6667, 0.6667, 0.2711], ["H", 0.8333, 0.0, 0.2711], ["H", 0.6667, 0.1667, 0.2711], ["H", 0.8333, 0.5, 0.2711], ["H", 0.0, 0.8333, 0.2711], ["H", 0.0, 0.3333, 0.2711], ["N", 0.1561, 0.0166, 0.7329], ["Zr", 0.7483, 0.9792, 0.8704], ["O", 0.3849, 0.9125, 0.791], ["O", 0.655, 0.4364, 0.91], ["O", 0.8394, 0.1729, 0.96], ["O", 0.4422, 0.6463, 0.8354], ["Zr", 0.2795, 0.4205, 0.8158], ["N", 0.8343, 0.3547, 0.7293], ["O", 0.6757, 0.3457, 0.6688], ["O", 0.3076, 0.3154, 0.7209], ["O", 0.8627, 0.3464, 0.9105], ["O", 0.4847, 0.6731, 0.721], ["Zr", 0.3266, 0.6512, 0.8772], ["O", 0.4954, 0.1947, 0.7433], ["O", 0.9764, 0.027, 0.7851], ["Al", 0.9567, 0.1607, 0.8104], ["Zr", 0.9643, 0.817, 0.7456], ["N", 0.4514, 0.4047, 0.8368], ["Al", 0.0075, 0.3454, 0.9347], ["Al", 0.6926, 0.1604, 0.8273], ["O", 0.5002, 0.0023, 0.6679], ["O", 0.6044, 0.2254, 0.8019], ["O", 0.8743, 0.1853, 0.8487], ["Zr", 0.3436, 0.5109, 0.9389], ["O", 0.9772, 0.0137, 0.9603], ["Al", 0.6724, 0.6891, 0.695], ["O", 0.3273, 0.6759, 0.6694], ["Zr", 0.3198, 0.9797, 0.752], ["Zr", 0.1584, 0.2066, 0.7579], ["N", 0.4756, 0.616, 0.8996], ["N", 0.1543, 0.8367, 0.9597], ["O", 0.3422, 0.1645, 0.667], ["N", 0.5764, 0.9635, 0.8444], ["Zr", 0.5037, 0.3985, 0.7506], ["N", 0.9735, 0.6626, 0.8974], ["Al", 0.1458, 0.6923, 0.6967], ["O", 0.0123, 0.4964, 0.9608], ["O", 0.0137, 0.2111, 0.9065], ["Zr", 0.6893, 0.198, 0.7576], ["N", 0.6557, 0.002, 0.9129], ["O", 0.0892, 0.3046, 0.7874], ["N", 0.1245, 0.2048, 0.8399], ["Zr", 0.5075, 0.8757, 0.6996], ["O", 0.1578, 0.4648, 0.8521], ["Al", 0.4955, 0.8637, 0.9389], ["O", 0.0055, 0.1585, 0.7194], ["Zr", 0.6563, 0.1925, 0.9273], ["O", 0.6129, 0.474, 0.7883], ["Zr", 0.9269, 0.81, 0.8802], ["Zr", 0.442, 0.0103, 0.873], ["Al", 0.46, 0.2516, 0.8157], ["O", 0.167, 0.8287, 0.6696], ["N", 0.7801, 0.1186, 0.7913], ["O", 0.9381, 0.511, 0.8361], ["Zr", 0.506, 0.4543, 0.8825], ["O", 0.8155, 0.6498, 0.9625], ["N", 0.6742, 0.8491, 0.6729], ["Al", 0.9413, 0.8816, 0.8114], ["O", 0.517, 0.0147, 0.9627], ["O", 0.5143, 0.4964, 0.9629], ["Zr", 0.6356, 0.6333, 0.8187], ["O", 0.6671, 0.5453, 0.723], ["O", 0.1238, 0.0146, 0.8925], ["N", 0.1563, 0.328, 0.9586], ["N", 0.268, 0.7719, 0.8433], ["N", 0.3083, 0.8126, 0.7261], ["Al", 0.8452, 0.9987, 0.6932], ["Al", 0.0522, 0.2799, 0.8683], ["O", 0.1763, 0.5144, 0.9112], ["Zr", 0.9876, 0.3404, 0.7041], ["O", 0.3533, 0.8213, 0.9064], ["O", 0.2178, 0.5886, 0.796], ["O", 0.3239, 0.3237, 0.9076], ["O", 0.4669, 0.1317, 0.909], ["O", 0.9948, 0.6792, 0.7207], ["Al", 0.4487, 0.8148, 0.8169], ["O", 0.0691, 0.8934, 0.8391], ["Al", 0.2381, 0.901, 0.8182], ["O", 0.3684, 0.474, 0.7711], ["Al", 0.6723, 0.4947, 0.9477], ["N", 0.0019, 0.5107, 0.6737], ["O", 0.7245, 0.5894, 0.8591], ["Zr", 0.3386, 0.5022, 0.6913], ["N", 0.6456, 0.0096, 0.7336], ["Zr", 0.7318, 0.9263, 0.7642], ["O", 0.1274, 0.8685, 0.7837], ["O", 0.6599, 0.2421, 0.8624], ["Al", 0.1838, 0.0836, 0.8544], ["Al", 0.8082, 0.9898, 0.9389], ["O", 0.5515, 0.7767, 0.7867], ["O", 0.8512, 0.1593, 0.6712], ["Zr", 0.3183, 0.6409, 0.7539], ["Zr", 0.18, 0.1277, 0.6927], ["O", 0.8151, 0.6683, 0.6704], ["O", 0.3128, 0.1657, 0.9629], ["N", 0.3556, 0.6917, 0.9599], ["N", 0.8158, 0.8594, 0.7248], ["Zr", 0.8259, 0.465, 0.8751], ["O", 0.6665, 0.3371, 0.9644], ["N", 0.8021, 0.8558, 0.8413], ["O", 0.9918, 0.0033, 0.6683], ["N", 0.5179, 0.5314, 0.6708], ["Zr", 0.8066, 0.4927, 0.6989], ["Zr", 0.1284, 0.6901, 0.931], ["O", 0.3267, 0.2195, 0.7843], ["O", 0.8197, 0.7471, 0.7856], ["O", 0.6614, 0.8559, 0.9622], ["O", 0.1648, 0.3222, 0.669], ["Zr", 0.1715, 0.1498, 0.9313], ["Al", 0.1202, 0.5909, 0.8286], ["N", 0.3458, 0.083, 0.8401], ["O", 0.83, 0.8936, 0.9064], ["N", 0.1769, 0.5022, 0.7237]]}, "structure_after_r2scan": {"lattice_angstrom": [[9.228, 5.328, 0.0], [-9.228, 5.328, 0.0], [0.0, 0.0, 43.419]], "sites_fractional": [["Si", 0.0007, 0.5024, 0.6338], ["Si", 0.1667, 0.834, 0.6317], ["Si", 0.9964, 0.9967, 0.6292], ["Si", 0.1645, 0.3293, 0.63], ["Si", 0.3318, 0.6679, 0.6307], ["Si", 0.3383, 0.167, 0.6291], ["Si", 0.5055, 0.5042, 0.632], ["Si", 0.6658, 0.8337, 0.6326], ["Si", 0.499, 0.9998, 0.6309], ["Si", 0.6677, 0.3335, 0.6313], ["Si", 0.8297, 0.6662, 0.6321], ["Si", 0.8338, 0.1635, 0.6326], ["C", 0.1655, 0.6667, 0.6172], ["C", 0.3332, 0.9986, 0.616], ["C", 0.1665, 0.1643, 0.6164], ["C", 0.3324, 0.4989, 0.6175], ["C", 0.4995, 0.8326, 0.6169], ["C", 0.5025, 0.3356, 0.6166], ["C", 0.6679, 0.6698, 0.6164], ["C", 0.8317, 0.9993, 0.6165], ["C", 0.6683, 0.1661, 0.6177], ["C", 0.8348, 0.5016, 0.6175], ["C", 0.9988, 0.8315, 0.6171], ["C", 0.9985, 0.3332, 0.6181], ["Si", 0.166, 0.6664, 0.5735], ["Si", 0.3332, 0.9992, 0.573], ["Si", 0.1665, 0.1661, 0.5728], ["Si", 0.3333, 0.4999, 0.5735], ["Si", 0.5, 0.8329, 0.5734], ["Si", 0.501, 0.3343, 0.5732], ["Si", 0.667, 0.6674, 0.5734], ["Si", 0.8323, 0.9995, 0.5732], ["Si", 0.6673, 0.1665, 0.5737], ["Si", 0.834, 0.5006, 0.5738], ["Si", 0.9994, 0.8323, 0.5734], ["Si", 0.9992, 0.3335, 0.5738], ["C", 0.1667, 0.5, 0.5588], ["C", 0.3333, 0.8333, 0.5588], ["C", 0.1667, 1.0, 0.5588], ["C", 0.3333, 0.3333, 0.5588], ["C", 0.5, 0.6667, 0.5588], ["C", 0.5, 0.1667, 0.5588], ["C", 0.6667, 0.5, 0.5588], ["C", 0.8333, 0.8333, 0.5588], ["C", 0.6667, 1.0, 0.5588], ["C", 0.8333, 0.3333, 0.5588], ["C", 0.0, 0.6667, 0.5588], ["C", 0.0, 0.1667, 0.5588], ["Si", 0.1667, 0.5, 0.5152], ["Si", 0.3333, 0.8333, 0.5152], ["Si", 0.1667, 1.0, 0.5152], ["Si", 0.3333, 0.3333, 0.5152], ["Si", 0.5, 0.6667, 0.5152], ["Si", 0.5, 0.1667, 0.5152], ["Si", 0.6667, 0.5, 0.5152], ["Si", 0.8333, 0.8333, 0.5152], ["Si", 0.6667, 1.0, 0.5152], ["Si", 0.8333, 0.3333, 0.5152], ["Si", 0.0, 0.6667, 0.5152], ["Si", 0.0, 0.1667, 0.5152], ["C", 0.1667, 0.6667, 0.5006], ["C", 0.3333, 0.0, 0.5006], ["C", 0.1667, 0.1667, 0.5006], ["C", 0.3333, 0.5, 0.5006], ["C", 0.5, 0.8333, 0.5006], ["C", 0.5, 0.3333, 0.5006], ["C", 0.6667, 0.6667, 0.5006], ["C", 0.8333, 0.0, 0.5006], ["C", 0.6667, 0.1667, 0.5006], ["C", 0.8333, 0.5, 0.5006], ["C", 0.0, 0.8333, 0.5006], ["C", 0.0, 0.3333, 0.5006], ["Si", 0.1667, 0.6667, 0.4572], ["Si", 0.3333, 0.0, 0.4572], ["Si", 0.1667, 0.1667, 0.4572], ["Si", 0.3333, 0.5, 0.4572], ["Si", 0.5, 0.8333, 0.4572], ["Si", 0.5, 0.3333, 0.4572], ["Si", 0.6667, 0.6667, 0.4572], ["Si", 0.8333, 0.0, 0.4572], ["Si", 0.6667, 0.1667, 0.4572], ["Si", 0.8333, 0.5, 0.4572], ["Si", 0.0, 0.8333, 0.4572], ["Si", 0.0, 0.3333, 0.4572], ["C", 1.0, 0.5, 0.4428], ["C", 0.1667, 0.8333, 0.4428], ["C", 0.0, 0.0, 0.4428], ["C", 0.1667, 0.3333, 0.4428], ["C", 0.3333, 0.6667, 0.4428], ["C", 0.3333, 0.1667, 0.4428], ["C", 0.5, 0.5, 0.4428], ["C", 0.6667, 0.8333, 0.4428], ["C", 0.5, 1.0, 0.4428], ["C", 0.6667, 0.3333, 0.4428], ["C", 0.8333, 0.6667, 0.4428], ["C", 0.8333, 0.1667, 0.4428], ["Si", 1.0, 0.5, 0.3992], ["Si", 0.1667, 0.8333, 0.3992], ["Si", 0.0, 0.0, 0.3992], ["Si", 0.1667, 0.3333, 0.3992], ["Si", 0.3333, 0.6667, 0.3992], ["Si", 0.3333, 0.1667, 0.3992], ["Si", 0.5, 0.5, 0.3992], ["Si", 0.6667, 0.8333, 0.3992], ["Si", 0.5, 1.0, 0.3992], ["Si", 0.6667, 0.3333, 0.3992], ["Si", 0.8333, 0.6667, 0.3992], ["Si", 0.8333, 0.1667, 0.3992], ["C", 0.1667, 0.6667, 0.3847], ["C", 0.3333, 0.0, 0.3847], ["C", 0.1667, 0.1667, 0.3847], ["C", 0.3333, 0.5, 0.3847], ["C", 0.5, 0.8333, 0.3847], ["C", 0.5, 0.3333, 0.3847], ["C", 0.6667, 0.6667, 0.3847], ["C", 0.8333, 0.0, 0.3847], ["C", 0.6667, 0.1667, 0.3847], ["C", 0.8333, 0.5, 0.3847], ["C", 0.0, 0.8333, 0.3847], ["C", 0.0, 0.3333, 0.3847], ["H", 0.1667, 0.6667, 0.36], ["H", 0.3333, 0.0, 0.36], ["H", 0.1667, 0.1667, 0.36], ["H", 0.3333, 0.5, 0.36], ["H", 0.5, 0.8333, 0.36], ["H", 0.5, 0.3333, 0.36], ["H", 0.6667, 0.6667, 0.36], ["H", 0.8333, 0.0, 0.36], ["H", 0.6667, 0.1667, 0.36], ["H", 0.8333, 0.5, 0.36], ["H", 0.0, 0.8333, 0.36], ["H", 0.0, 0.3333, 0.36], ["Si", 0.0033, 0.5, 0.9992], ["Si", 0.1656, 0.8349, 0.9978], ["Si", 0.9947, 0.9989, 0.999], ["Si", 0.1634, 0.3288, 0.9986], ["Si", 0.3364, 0.6721, 0.999], ["Si", 0.3298, 0.1642, 0.0003], ["Si", 0.5032, 0.4987, 0.0017], ["Si", 0.6641, 0.8349, 0.0003], ["Si", 0.5003, 0.0018, 0.0004], ["Si", 0.6677, 0.3311, 0.0026], ["Si", 0.8337, 0.6661, 0.9995], ["Si", 0.8347, 0.1674, 0.9994], ["C", 0.1673, 0.6674, 0.0137], ["C", 0.3334, 0.0002, 0.0141], ["C", 0.163, 0.164, 0.0143], ["C", 0.3336, 0.4993, 0.0128], ["C", 0.5001, 0.8354, 0.015], ["C", 0.4995, 0.3311, 0.0151], ["C", 0.6672, 0.6685, 0.0143], ["C", 0.8315, 0.0004, 0.0142], ["C", 0.6686, 0.166, 0.0147], ["C", 0.8359, 0.5002, 0.0144], ["C", 0.9981, 0.8342, 0.0133], ["C", 0.9998, 0.3326, 0.0139], ["Si", 0.1668, 0.6669, 0.0573], ["Si", 0.3329, 0.9995, 0.0576], ["Si", 0.1654, 0.1658, 0.0577], ["Si", 0.3329, 0.4997, 0.0574], ["Si", 0.4996, 0.8335, 0.0581], ["Si", 0.4994, 0.3325, 0.0584], ["Si", 0.6669, 0.6674, 0.058], ["Si", 0.8331, 0.0002, 0.0579], ["Si", 0.6673, 0.1662, 0.0582], ["Si", 0.8347, 0.5005, 0.0579], ["Si", 0.9997, 0.8336, 0.0573], ["Si", 0.9999, 0.333, 0.0577], ["C", 0.1667, 0.5, 0.0724], ["C", 0.3333, 0.8333, 0.0724], ["C", 0.1667, 1.0, 0.0724], ["C", 0.3333, 0.3333, 0.0724], ["C", 0.5, 0.6667, 0.0724], ["C", 0.5, 0.1667, 0.0724], ["C", 0.6667, 0.5, 0.0724], ["C", 0.8333, 0.8333, 0.0724], ["C", 0.6667, 1.0, 0.0724], ["C", 0.8333, 0.3333, 0.0724], ["C", 0.0, 0.6667, 0.0724], ["C", 0.0, 0.1667, 0.0724], ["Si", 0.1667, 0.5, 0.116], ["Si", 0.3333, 0.8333, 0.116], ["Si", 0.1667, 1.0, 0.116], ["Si", 0.3333, 0.3333, 0.116], ["Si", 0.5, 0.6667, 0.116], ["Si", 0.5, 0.1667, 0.116], ["Si", 0.6667, 0.5, 0.116], ["Si", 0.8333, 0.8333, 0.116], ["Si", 0.6667, 1.0, 0.116], ["Si", 0.8333, 0.3333, 0.116], ["Si", 0.0, 0.6667, 0.116], ["Si", 0.0, 0.1667, 0.116], ["C", 0.1667, 0.6667, 0.1305], ["C", 0.3333, 0.0, 0.1305], ["C", 0.1667, 0.1667, 0.1305], ["C", 0.3333, 0.5, 0.1305], ["C", 0.5, 0.8333, 0.1305], ["C", 0.5, 0.3333, 0.1305], ["C", 0.6667, 0.6667, 0.1305], ["C", 0.8333, 0.0, 0.1305], ["C", 0.6667, 0.1667, 0.1305], ["C", 0.8333, 0.5, 0.1305], ["C", 0.0, 0.8333, 0.1305], ["C", 0.0, 0.3333, 0.1305], ["Si", 0.1667, 0.6667, 0.174], ["Si", 0.3333, 0.0, 0.174], ["Si", 0.1667, 0.1667, 0.174], ["Si", 0.3333, 0.5, 0.174], ["Si", 0.5, 0.8333, 0.174], ["Si", 0.5, 0.3333, 0.174], ["Si", 0.6667, 0.6667, 0.174], ["Si", 0.8333, 0.0, 0.174], ["Si", 0.6667, 0.1667, 0.174], ["Si", 0.8333, 0.5, 0.174], ["Si", 0.0, 0.8333, 0.174], ["Si", 0.0, 0.3333, 0.174], ["C", 1.0, 0.5, 0.1883], ["C", 0.1667, 0.8333, 0.1883], ["C", 0.0, 0.0, 0.1883], ["C", 0.1667, 0.3333, 0.1883], ["C", 0.3333, 0.6667, 0.1883], ["C", 0.3333, 0.1667, 0.1883], ["C", 0.5, 0.5, 0.1883], ["C", 0.6667, 0.8333, 0.1883], ["C", 0.5, 1.0, 0.1883], ["C", 0.6667, 0.3333, 0.1883], ["C", 0.8333, 0.6667, 0.1883], ["C", 0.8333, 0.1667, 0.1883], ["Si", 1.0, 0.5, 0.232], ["Si", 0.1667, 0.8333, 0.232], ["Si", 0.0, 0.0, 0.232], ["Si", 0.1667, 0.3333, 0.232], ["Si", 0.3333, 0.6667, 0.232], ["Si", 0.3333, 0.1667, 0.232], ["Si", 0.5, 0.5, 0.232], ["Si", 0.6667, 0.8333, 0.232], ["Si", 0.5, 1.0, 0.232], ["Si", 0.6667, 0.3333, 0.232], ["Si", 0.8333, 0.6667, 0.232], ["Si", 0.8333, 0.1667, 0.232], ["C", 0.1667, 0.6667, 0.2465], ["C", 0.3333, 0.0, 0.2465], ["C", 0.1667, 0.1667, 0.2465], ["C", 0.3333, 0.5, 0.2465], ["C", 0.5, 0.8333, 0.2465], ["C", 0.5, 0.3333, 0.2465], ["C", 0.6667, 0.6667, 0.2465], ["C", 0.8333, 0.0, 0.2465], ["C", 0.6667, 0.1667, 0.2465], ["C", 0.8333, 0.5, 0.2465], ["C", 0.0, 0.8333, 0.2465], ["C", 0.0, 0.3333, 0.2465], ["H", 0.1667, 0.6667, 0.2711], ["H", 0.3333, 0.0, 0.2711], ["H", 0.1667, 0.1667, 0.2711], ["H", 0.3333, 0.5, 0.2711], ["H", 0.5, 0.8333, 0.2711], ["H", 0.5, 0.3333, 0.2711], ["H", 0.6667, 0.6667, 0.2711], ["H", 0.8333, 0.0, 0.2711], ["H", 0.6667, 0.1667, 0.2711], ["H", 0.8333, 0.5, 0.2711], ["H", 0.0, 0.8333, 0.2711], ["H", 0.0, 0.3333, 0.2711], ["N", 0.1545, 0.0041, 0.7336], ["Zr", 0.7388, 0.9591, 0.8699], ["O", 0.3702, 0.8884, 0.7913], ["O", 0.6548, 0.4246, 0.9103], ["O", 0.8402, 0.1683, 0.96], ["O", 0.4419, 0.6297, 0.8357], ["Zr", 0.2781, 0.4009, 0.8165], ["N", 0.8294, 0.3426, 0.7288], ["O", 0.6763, 0.3395, 0.6686], ["O", 0.3112, 0.301, 0.7202], ["O", 0.8625, 0.3358, 0.9105], ["O", 0.4802, 0.6638, 0.7211], ["Zr", 0.3241, 0.6376, 0.8775], ["O", 0.4904, 0.1767, 0.7446], ["O", 0.9742, 0.0153, 0.7847], ["Al", 0.9537, 0.1425, 0.8109], ["Zr", 0.9582, 0.8083, 0.7457], ["N", 0.4511, 0.3879, 0.8374], ["Al", 0.0073, 0.3372, 0.935], ["Al", 0.6873, 0.1425, 0.8275], ["O", 0.4966, 0.9936, 0.6683], ["O", 0.5977, 0.2077, 0.8025], ["O", 0.8693, 0.1645, 0.8489], ["Zr", 0.3437, 0.5027, 0.9397], ["O", 0.9761, 0.0074, 0.9604], ["Al", 0.6714, 0.6808, 0.6947], ["O", 0.3265, 0.6675, 0.6695], ["Zr", 0.3141, 0.9645, 0.7529], ["Zr", 0.1574, 0.2092, 0.757], ["N", 0.4745, 0.6037, 0.8999], ["N", 0.1556, 0.8312, 0.9593], ["O", 0.3403, 0.1611, 0.6666], ["N", 0.5689, 0.9438, 0.8439], ["Zr", 0.502, 0.3836, 0.7517], ["N", 0.9757, 0.6492, 0.8967], ["Al", 0.1398, 0.6956, 0.6957], ["O", 0.0134, 0.4917, 0.9608], ["O", 0.0124, 0.1995, 0.9075], ["Zr", 0.687, 0.1847, 0.7579], ["N", 0.6547, 0.9944, 0.9126], ["O", 0.0849, 0.2918, 0.7889], ["N", 0.1199, 0.1855, 0.8402], ["Zr", 0.5045, 0.8653, 0.6994], ["O", 0.1556, 0.4452, 0.8528], ["Al", 0.4977, 0.8577, 0.9393], ["O", 0.0031, 0.1468, 0.7187], ["Zr", 0.6552, 0.1856, 0.9275], ["O", 0.6151, 0.4663, 0.7885], ["Zr", 0.9221, 0.7959, 0.8804], ["Zr", 0.4439, 0.002, 0.8736], ["Al", 0.4529, 0.2324, 0.8164], ["O", 0.1643, 0.8327, 0.6692], ["N", 0.7766, 0.1035, 0.7917], ["O", 0.9333, 0.4875, 0.8358], ["Zr", 0.5033, 0.4397, 0.8832], ["O", 0.8153, 0.6441, 0.9623], ["N", 0.6724, 0.8427, 0.6728], ["Al", 0.949, 0.8686, 0.8102], ["O", 0.5172, 0.009, 0.9626], ["O", 0.5163, 0.4917, 0.9628], ["Zr", 0.6367, 0.6224, 0.8195], ["O", 0.6618, 0.5325, 0.723], ["O", 0.1203, 0.0012, 0.8935], ["N", 0.1563, 0.3219, 0.9587], ["N", 0.2603, 0.75, 0.8437], ["N", 0.2981, 0.7953, 0.7257], ["Al", 0.8457, 0.9915, 0.6929], ["Al", 0.0469, 0.2599, 0.8687], ["O", 0.176, 0.5053, 0.9117], ["Zr", 0.9862, 0.3318, 0.7038], ["O", 0.3566, 0.8124, 0.9061], ["O", 0.2218, 0.5738, 0.7971], ["O", 0.3212, 0.3115, 0.9077], ["O", 0.4649, 0.1236, 0.9093], ["O", 0.9895, 0.672, 0.7206], ["Al", 0.4371, 0.7918, 0.817], ["O", 0.0655, 0.8758, 0.8407], ["Al", 0.2299, 0.8803, 0.8196], ["O", 0.3622, 0.4545, 0.7708], ["Al", 0.6732, 0.4879, 0.9477], ["N", 0.0053, 0.5096, 0.6744], ["O", 0.7244, 0.5766, 0.8595], ["Zr", 0.3379, 0.4913, 0.6917], ["N", 0.6377, 0.9947, 0.7347], ["Zr", 0.7273, 0.9115, 0.7652], ["O", 0.1129, 0.8543, 0.786], ["O", 0.6543, 0.2205, 0.863], ["Al", 0.1799, 0.0662, 0.8555], ["Al", 0.8092, 0.9848, 0.9384], ["O", 0.5447, 0.7618, 0.7867], ["O", 0.8493, 0.1528, 0.671], ["Zr", 0.3144, 0.626, 0.7543], ["Zr", 0.1787, 0.1124, 0.6931], ["O", 0.8145, 0.6616, 0.6703], ["O", 0.3155, 0.1629, 0.963], ["N", 0.3553, 0.6858, 0.9594], ["N", 0.8112, 0.8489, 0.7243], ["Zr", 0.8271, 0.4545, 0.8753], ["O", 0.6667, 0.3311, 0.9644], ["N", 0.8041, 0.843, 0.8407], ["O", 0.9908, 0.9976, 0.6679], ["N", 0.5169, 0.5261, 0.6708], ["Zr", 0.8025, 0.4832, 0.6993], ["Zr", 0.1328, 0.6848, 0.9313], ["O", 0.3219, 0.2103, 0.7851], ["O", 0.8132, 0.7386, 0.7852], ["O", 0.6623, 0.8521, 0.9621], ["O", 0.1635, 0.3178, 0.6688], ["Zr", 0.17, 0.1392, 0.9319], ["Al", 0.116, 0.568, 0.829], ["N", 0.3403, 0.0642, 0.8404], ["O", 0.8266, 0.8823, 0.9064], ["N", 0.175, 0.4697, 0.7267]]}, "definitions": "The barrier for holes is the channel's valence edge less the insulator's, and that for electrons is the insulator's conduction edge less the channel's. By our own rule, the glass's valence edge passes over one filled level for every 20 anions, which in oxides usually puts it 0.2 to 0.7 eV under the highest, and with nitrogen can put it further. Its conduction edge passes over up to as many empty levels that are spread over fewer than ten atoms.", "run_times": ["r²SCAN and HSE06 on the channel's crystal (8 atoms): 8 s on 16 vCPUs (Intel Xeon).", "melt, quench and vibrations of the glass with PET-MAD, 6 runs (110 atoms): 2,442 to 2,514 s each on 4 vCPUs (AMD EPYC).", "r²SCAN relaxation of the glass in the DFT code, 6 runs (110 atoms): 165 to 437 s each on 16 vCPUs (AMD EPYC).", "levels of the glass in the DFT code, once with HSE06 and twice with dielectric-dependent PBE0, 6 runs (110 atoms): 210 to 384 s each on 16 vCPUs (AMD EPYC, Intel Xeon).", "melt and quench of the insulator on the channel with PET-MAD, 10 runs (281 atoms): 1,113 to 1,869 s each on 16 vCPUs (AMD EPYC).", "r²SCAN relaxation of the stack in the DFT code, 10 runs (377 atoms): 162 to 458 s each on 16 vCPUs (Intel Xeon)."]}